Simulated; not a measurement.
{"formula": "SrCuScS3", "space_group": "Cmcm", "property": "electronic permittivity and Born charges", "method": {"name": "HSE06 perturbation theory, with the ions held, on the structure from r²SCAN", "program": "dft", "known_error": "In our tests of HSE06 on 19 crystals without moments, the electronic permittivity was typically 2% from the measured one, and at worst 35% too low."}, "notes": ["The indices and the reflectance, at normal incidence, hold well below the gap and above the vibrations, and the polarisability is by Clausius and Mossotti's relation. A single permittivity is a mean over directions, and the single index and the reflectance follow from the mean electronic permittivity. The principal indices are listed lowest first, and the birefringence is their spread.", "Tensors have x along a and y in the plane of a and b, and a Born tensor is that of the atom at its site's listed position, with a row for each direction of the field. An element's sites are numbered in the structure's order.", "The structure's stability wasn't tested in HSE06.", "The remaining notes are on the crystal's structure and ground state.", "r²SCAN puts Cu's and Ag's filled d levels too high, so such a compound's gap is typically 0.6 to 1.1 eV too narrow, and can close."], "caution": "Some of these results are doubtful; see the notes after them.", "structure": {"cell": {"a": 3.827, "b": 12.906, "c": 9.744}, "sites": [["Sr", "4c", 0, 0.2522, 0.25], ["Cu", "4c", 0, 0.5292, 0.25], ["Sc", "4a", 0, 0, 0], ["S", "4c", 0, 0.9275, 0.25], ["S", "8f", 0, 0.3679, 0.5587]], "relaxed_in": "r²SCAN", "starting_structure": "a calculated one, made by putting other elements into a structure from the Materials Project or the Crystallography Open Database and relaxing it with the learned potential PET-OMat"}, "values": {"electronic_permittivity": 6.18, "refractive_index": 2.49, "principal_refractive_indices": [2.345, 2.544, 2.563], "birefringence": 0.218, "reflectance_below_the_gap": 0.182, "electronic_polarisability_Å3_per_formula_unit": 18.2, "electronic_permittivity_tensor": [[6.47, 0, 0], [0, 5.5, 0], [0, 0, 6.57]], "born_charges_e": [{"site": "Sr", "mean": 2.82, "tensor": [[2.47, 0, 0], [0, 3.49, 0], [0, 0, 2.51]]}, {"site": "Cu", "mean": 0.3, "tensor": [[0.31, 0, 0], [0, 0.32, 0], [0, 0, 0.26]]}, {"site": "Sc", "mean": 3.8, "tensor": [[4.55, 0, 0], [0, 2.27, 0.17], [0, 0.14, 4.57]]}, {"site": "S1", "mean": -2.24, "tensor": [[-1.79, 0, 0], [0, -1.76, 0], [0, 0, -3.16]]}, {"site": "S2", "mean": -2.34, "tensor": [[-2.77, 0, 0], [0, -2.16, 0.23], [0, 0.38, -2.09]]}]}, "ground_state": {"method": "r²SCAN", "program": "dft", "energy_above_hull_meV_per_atom": 0, "magnetic_order": "none"}, "notes_on_the_results": {"notes": ["Where the gap without exact exchange is narrow or closed, as it is here, HSE06's electronic permittivity can be far off."]}, "run_times": {"this_property": ["HSE06 single point (12 atoms, 48 k-points): 17 s on 16 vCPUs (AMD EPYC).", "HSE06 DFPT permittivity and Born charges with their ground state (12 atoms, 48 k-points, further k-points of its own for the field's response): 2.4 min on 32 vCPUs (AMD EPYC).", "Together these used 81 vCPU-minutes."]}}